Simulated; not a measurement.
{"step": "WBr5* + BH2* → WBr4* + BH2Br*", "face": "W(110)", "about": "Part of a network of reactions for the thermal atomic layer deposition of W on itself. The slab was cut from the crystal at rev-vdW-DF2's lattice (a = 3.172 Å), and is 6.7 Å thick, with its lowest 50% of atoms held. In rev-vdW-DF2's tests of this slab with Cl, CO and an adatom, a finer k-mesh than the energies' moved an energy of adsorption by up to 0.04 eV (2.1%), a wider cell (where the site was the same) by 0.010 eV (0.5%), and more held layers by 0.02 eV (0.8%), where the percentages are of those energies' mean size.", "method": "Plane-wave PAW DFT in our DFT code. rev-vdW-DF2 made the structures and vibrations, from starts that learned potentials proposed, and r²SCAN+rVV10, optB88-vdW and RPBE are single points on those structures. optB88-vdW is close kin to rev-vdW-DF2, so their agreement shows little, and RPBE has no dispersion, so it binds large fragments too weakly. A star marks what is adsorbed. Each fragment is alone in its cell on a clean face, where a film that grows is crowded and rough. Energies are electronic, with no zero-point energy unless they say so. The slab is W64, with its lowest 32 atoms held, in a cell of 1.14 nm² by 25 Å, with a dipole correction. Its k-mesh is 3×3 for structures and 3×3 for energies, which are extrapolated from a Gaussian smearing of 0.2 eV. Each energy had a search for lower electronic states. rev-vdW-DF2's also tested for a magnet, and the other methods have spin only where it found one. Wavenumbers are with the slab held still, so by the reduced mass the stretch of a bond to one of its atoms is too low, by up to about half where that atom is much the lighter. Reactants and products are each at their lowest found, and apart, from runs that aren't among those timed here. For a metal complex that any cycle doses, a whole silane, H2, O2, O3 and N2O, that is only among the forms in which it lands from the gas. Atoms count as bonded within 1.22 times the sum of their covalent radii plus 0.1 Å, and hollows of different stacking aren't told apart.", "search": "The learned potential PET-MAD began 36 scans and 80 guesses with the bonds half made, and refined the lowest. Another learned potential climbed from 32 copies of the lowest tops. DFT tried 2 of the lowest paths, and a lower one may exist. Moves between sites and conformers are taken to be faster than the step. One calculator jumped between all these structures, which is the likely cause of any warning on its trajectory's energy.", "known_errors": ["Against 15 barriers of small molecules on Ru, Rh, Ir and NiAl, derived from measurements (three are those of functionals that match molecular beams, one of them RPBE), the mean absolute error was 0.41 eV (46% of the mean size) in rev-vdW-DF2, 0.50 (55%) in r²SCAN+rVV10, 0.35 (39%) in optB88-vdW and 0.16 (18%) in RPBE. On average rev-vdW-DF2 put the 7 from the gas 0.56 eV (77%) too low, the 5 splittings on the surface 0.29 eV (31%) too low and the 3 recombinations 0.28 eV (22%) too high. In rev-vdW-DF2, 29 differences between them of over 0.2 eV (0.87 on average) were 58% off, and 86% had the right sign. So rev-vdW-DF2 missed our pass mark (0.2 eV and 25%, with differences under 50% off and 85% right in sign). RPBE met it. Trends between faces are barely tested. No measured case had a halogen, a precursor or a large ligand, or was on Mo or a silicide.", "In all 26 whole reactions that were checked against tabulated enthalpies (of metal halides, carbonyls and RuO₄), all four methods put the way from the gaseous precursor to the film too far uphill, by a mean 1.6 to 1.9 eV a molecule (47% to 57% of the mean size). Their spread doesn't show this error, and how it's shared among the steps is unknown.", "A random 162 steps were searched again on PET-MAD alone, about three times as hard and from another seed. In rev-vdW-DF2 its top was over 0.1 eV lower (about 14% of a typical barrier) in 24, and that much higher in 11. Only 10 of the lower ones were converged saddles that lead to the products, and those were at most 0.5 eV lower.", "As a test of the program alone, VASP made r²SCAN+rVV10 single points on the same structures for 1099 steps of smaller fragments without spin. Its barriers differed from our DFT code's by a mean 0.004 eV (0.6% of their mean size), and by at most 0.03."], "outcome": "On the lowest proposed path DFT couldn't converge this step's saddle, so the barrier is only an estimate, which may be too high or too low. The top is no stationary point: DFT relaxed it with its reacting coordinates held where PET-MAD's path was highest, and with springs on any other bond within the adsorbate that was about to part. ", "reaction_energy_eV": {"rev-vdW-DF2": -0.19, "r²SCAN+rVV10": -0.12, "optB88-vdW": -0.19, "RPBE": -0.14, "range": "0.07 eV, 44% of their mean size (0.07 eV without RPBE)", "signs": "agree"}, "in_rev-vdW-DF2": {"apart": {"WBr5*": "W to 4 W; Br to 3 W (×2); Br to 2 W; Br to 1 W", "BH2*": "B to 4 W; H to 1 W (×2)", "WBr4*": "W to 4 W; Br to 1 W (×2); Br to 3 W (×2)", "BH2Br*": "B to 3 W; H to 1 W (×2); Br to 1 W"}, "at_the_top": {"bonds_to_the_slab_Å": {"W1–W(s)": [2.52, 2.56, 2.69, 3.0], "Br3–W(s)": [2.68, 2.73, 3.1], "Br4–W(s)": [2.66, 2.76, 2.94], "Br5–W(s)": [2.71, 2.77, 2.79], "Br6–W(s)": [2.68, 2.81, 3.01], "B7–W(s)": [2.3, 2.3, 2.67], "H9–W(s)": [1.9]}, "own_bonds_Å": {"W1–Br2": 2.49, "W1–Br3": 3.04, "W1–Br4": 3.04, "W1–Br5": 3.04, "Br6–B7": 2.3, "B7–H8": 1.21, "B7–H9": 1.3}, "bader_charge_e": -2.28, "bader_charges_e": {"W1": 0.47, "Br2": -0.52, "Br3": -0.47, "Br4": -0.47, "Br5": -0.47, "Br6": -0.41, "B7": 0.65, "H8": -0.55, "H9": -0.52}, "work_function_eV": {"clean": 5.02, "with_it": 4.99}, "d_band_centre_of_the_bonded_atoms_when_clean_eV": 0.0, "largest_move_of_a_slab_atom_Å": 0.12, "wavenumbers_cm-1": "120i 87i 53i 5 23 38 46 67 72 81 83 87 110 132 140 146 149 177 235 307 474 596 662 793 1418 1840 2497", "structure_Å": "W1 0.00 0.00 1.89; Br2 0.03 0.73 4.27; Br3 -0.83 -2.89 2.27; Br4 3.01 -0.33 2.20; Br5 -3.01 0.24 2.22; Br6 1.35 4.49 2.26; B7 -0.85 4.90 1.75; H8 -1.40 4.45 2.72; H9 -0.77 6.18 1.91; W(s) -0.81 -1.45 -0.05; W(s) -1.63 1.17 0.09; W(s) 1.91 -1.37 0.01; W(s) 1.06 1.25 -0.03; W(s) -2.63 -3.98 -0.01; W(s) 0.14 -4.03 0.04; W(s) 4.69 -1.43 0.04; W(s) 3.80 1.22 0.06; W(s) -3.58 -1.38 0.02; W(s) -4.45 1.24 0.08; W(s) 2.89 3.76 0.02; W(s) 1.93 6.40 0.01; W(s) 0.12 3.81 -0.03; W(s) -2.60 3.81 0.06; W(s) -0.84 6.42 0.03"}}, "run_times": ["a search for a fragment's poses with the learned potential PET-MAD (70 atoms): 844 s on 16 vCPUs (Intel Xeon).", "a search for a step's saddles with the learned potential PET-MAD (73 atoms): 1,612 s on 16 vCPUs (AMD EPYC).", "rev-vdW-DF2 search for a saddle and its ends in our DFT code, with the learned potential PET-MAD choosing the steps (73 atoms): 3,098 s on 16 vCPUs (AMD EPYC).", "rev-vdW-DF2 relaxation of a slab in our DFT code (64 atoms): 78 s on 16 vCPUs (Intel Xeon).", "rev-vdW-DF2 single point on a slab in our DFT code, with a search for lower electronic states, 3 runs (64 to 73 atoms): 122 to 930 s each on 16 vCPUs (AMD EPYC, Intel Xeon).", "r²SCAN+rVV10 single point on a slab in our DFT code, with a search for lower electronic states, 2 runs (64 to 73 atoms): 151 to 165 s each on 16 vCPUs (AMD EPYC).", "optB88-vdW single point on a slab in our DFT code, with a search for lower electronic states, 2 runs (64 to 73 atoms): 45 to 59 s each on 16 vCPUs (AMD EPYC).", "RPBE single point on a slab in our DFT code, with a search for lower electronic states, 2 runs (64 to 73 atoms): 29 to 114 s each on 16 vCPUs (AMD EPYC, Intel Xeon).", "searches for saddles and their ends with a learned potential, and not DFT (73 atoms): 28 s on one shared H100.", "rev-vdW-DF2 force constants of an adsorbate by finite differences in our DFT code, 2 runs (73 atoms): 902 to 1,277 s each on 16 vCPUs (AMD EPYC, Intel Xeon)."]}